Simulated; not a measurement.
{"material": "P4/mmm MnIr(101) on C2/m Pt₃Si(110)", "family": "joints between two conductors", "design": {"substrate": "Pt3Si", "film": "MnIr", "fit": 1}, "method": "One abrupt interface between two stoichiometric slabs in vacuum, at 0 K, with the film strained to the substrate. Indices are on the axes of each space group's standard setting. Each crystal was relaxed beforehand in r²SCAN+rVV10 in VASP. The learned potential PET-MAD ranked its faces and endings, and with D3 chose the arrangement, and but for magnetic metals and some other magnets set the film's thinning and inner displacements and each slab's far face, which DFT holds as they are. r²SCAN+rVV10 in our DFT code (PAW, 480 eV, dipole correction) relaxed up to 6 Å on each side of the interface, and the same atoms of each slab alone, for up to three pairs of endings. The values are those of the pair with the highest work of separation less the cost of its two cuts, which is the potential's less what the bare slabs gain in DFT.", "check_against_measurements": {"summary": "The works were compared with published values for 30 pairs. The 6 pairs of solid elements, whose values rest on estimated surface energies, were 0.27 J/m² off (root mean square), but the 24 of a metal on a carbide, nitride or boride, mostly measured as liquid drops and then raised by 28% (the median by which the solid metals' calculated surface energies exceed their liquids' measured surface tensions), were 1.3 J/m² too high on average, and their differences hardly beat predicting none (1.15 against 1.26 J/m²). The work functions of 41 faces, nearly all of elements, were 0.31 eV off, and 0.11 eV too low on average. Works between other compounds, and the distance, are unchecked. About a fifth of the library was added after this comparison: most of its magnets, ordered alloys and semimetals, every crystal of over 24 atoms, and those with Pr, Nd or a noble gas.", "properties": {"work of separation": {"bar": "missed, with an error in a change of 1.18 J/m², against a bar of 0.45 and 1.44 for predicting no change", "least_change_taken_as_resolved": "1.45 J/m²"}, "contact potential": {"bar": "missed, with an error in a change of 0.41 eV, against a bar of 0.30 and 0.82 for predicting no change", "least_change_taken_as_resolved": "0.45 eV"}}}, "warnings": ["r²SCAN often makes a magnetic metal's moments too large, as it may MnIr's.", "Nothing tests how far the two crystals would react in time, or whether this interface could be grown. Other faces, endings or oxygen contents can give very different values."], "substrate": {"formula": "Pt3Si", "space_group": "C2/m", "lattice_lengths_A": [7.682, 7.844, 5.382], "face": "(110)", "cells_in_the_ending": 1, "outer_planes_before_relaxing": "Pt₂Si, Pt at 0.5 Å, Pt at 2.1 Å, Pt₂Si at 2.6 Å", "on_the_relaxed_bare_face": "each element's outermost atom lies at a depth of 0.0 Å for Si and 0.0 Å for Pt", "bare_work_function_eV": 5.5}, "film": {"formula": "MnIr", "space_group": "P4/mmm", "lattice_lengths_A": [2.728, 2.728, 3.598], "face": "(101)", "cells_in_the_ending": 1, "outer_planes_before_relaxing": "Mn₂Ir₂, Mn₂Ir₂ at 2.2 Å", "on_the_relaxed_bare_face": "each element's outermost atom lies at a depth of 0.0 Å for Mn and 0.1 Å for Ir", "note": "The lattice lengths are the unstrained crystal's, and the bare levels the strained film's.", "bare_work_function_eV": 4.88}, "fit": "1 cell of MnIr(101) on 1 of Pt₃Si(110), with [11-1] along [001], in 26.0 Å² and 48 atoms; the film is strained by +4.1% and +1.2% in the plane and −2.9% along its normal", "values": {"work_of_separation_J_per_m2": 4.44, "shortest_distance_across_A": 2.42, "contact_potential_eV": -0.63}, "standard_errors": {"work_of_separation_J_per_m2": 0.07, "shortest_distance_across_A": 0.02}, "definitions": {"work_of_separation_J_per_m2": "The energy to part the interface into two relaxed slabs, with the film still strained.", "shortest_distance_across_A": "The shortest distance between an atom of the substrate and one of the film.", "contact_potential_eV": "The film's work function less the substrate's, on the bare faces that join.", "standard_errors": "Rough allowances for tied endings, a field in a slab, charge in r²SCAN's bands or a semimetal's gap on the k-mesh. They aren't statistical, and leave out the method's own error."}, "search": ["the learned potential PET-MAD, with D3's dispersion, relaxed 32 placings of 2 pairs of endings, and has a work of separation of 4.88 J/m² for this one", "Pt₃Si ends, before relaxing and in one cell of its face, in Pt₂Si, Pt at 0.5 Å, Pt at 2.1 Å, Pt₂Si at 2.6 Å", "MnIr ends, before relaxing and in one cell of its face, in Mn₂Ir₂, Mn₂Ir₂ at 2.2 Å", "MnIr's (101) is (111) on the fcc-like axes that are often used for it", "the potential has no spin, and was given V in place of Mn", "in the search, magnetic MnIr kept its bulk's structure throughout"], "other_endings": ["in the same DFT with Pt₃Si ending in Pt, Pt₂Si at 0.4 Å, Pt₂Si at 2.4 Å, Pt at 2.9 Å, which ranks 0.08 J/m² behind: contact potential −0.62 eV and work of separation 4.31 J/m², with a bare work function of 5.50 eV for Pt₃Si and Ir–Si nearest across (its joined cell's furthest atom, of Si, moved 0.42 Å)", "another pair of endings ties with the first, in this ranking or in the potential's alone, so its values could have come first"], "bonding": "shortest distance across 2.42 Å (Ir–Si, the film's atom first); contacts within 1.17 times their covalent radii and 0.7 Å of both atoms' shortest: Ir–Si 7.7 per nm² at 2.42–2.44 Å, Mn–Pt 15.4 per nm² at 2.56–2.78 Å, Ir–Pt 15.4 per nm² at 2.68–3.02 Å", "magnetism": ["bulk MnIr is antiferromagnetic, with 3.4 µB on Mn, which came lowest from 6 collinear starts in VASP's r²SCAN before it was relaxed, by 252 meV for each magnetic atom; longer and non-collinear orders weren't tried, and the real crystal's may differ", "in our DFT code's spheres, which differ from VASP's, its magnetic atoms nearest the interface have 3.7 µB on Mn, against 4.0 µB on Mn at the bare face; inside the slab they have 3.4 µB on Mn", "MnIr's cells are counted as magnetic ones, and its slab's moments needn't cancel", "with spins started as in the bulk, the joined cell has 0.1 µB, and its parts 0.0"], "moments_of_the_structures_atoms_bohr_magnetons": [-0.0, -0.0, -0.0, -0.0, -0.0, -0.0, 0.0, -0.0, -0.0, 0.0, 0.0, -0.0, 0.0, -0.0, -0.0, -0.0, -0.0, 0.0, 0.02, -0.01, -0.01, 0.02, 0.04, 0.01, 3.86, 0.01, -3.86, -0.01, 3.47, 0.01, -3.47, -0.01, 3.43, 0.02, -3.44, -0.01, 3.5, 0.03, -3.49, -0.01, 3.54, 0.01, -3.49, -0.02, 3.67, 0.02, -3.74, 0.01], "structure": {"cell_A": [[5.382, 0.0, 0.0], [-2.621, 4.823, 0.0], [0.0, 0.0, 38.4]], "symbols": "Si Pt Pt Pt Pt Pt Pt Si Si Pt Pt Pt Pt Pt Pt Si Si Pt Pt Pt Pt Pt Pt Si Mn Ir Mn Ir Mn Ir Mn Ir Mn Ir Mn Ir Mn Ir Mn Ir Mn Ir Mn Ir Mn Ir Mn Ir", "substrate_atoms": 24, "positions_from_the_learned_potential_A": [[1.6, 2.65, 7.08], [-0.7, 2.63, 7.08], [2.68, 4.75, 7.24], [2.62, 0.52, 7.32], [2.88, 2.8, 9.2], [0.17, 3.5, 9.56], [0.92, 0.82, 9.66], [4.0, 0.71, 9.3], [-0.95, 4.21, 11.54], [2.09, 4.2, 11.55], [2.83, 1.53, 11.61], [0.14, 2.1, 12.02], [0.14, 4.44, 13.69], [0.06, 0.22, 14.11], [3.6, 2.36, 14.16], [1.28, 2.33, 14.09], [4.34, 0.99, 16.19], [2.02, 0.92, 16.04], [0.17, 3.06, 16.11], [2.88, 3.74, 16.59], [0.01, 1.32, 18.4], [2.72, 1.71, 18.52], [0.91, 3.94, 18.6], [-1.52, 4.0, 18.77], [4.71, 0.29, 31.32], [2.02, 0.29, 31.32], [0.71, 2.7, 31.32], [3.4, 2.7, 31.32], [2.17, 1.82, 29.21], [-0.52, 1.82, 29.21], [-1.83, 4.23, 29.21], [0.86, 4.23, 29.21], [-0.37, 3.35, 27.1], [2.32, 3.35, 27.1], [3.63, 0.94, 27.1], [0.94, 0.94, 27.1], [5.09, 0.06, 24.99], [2.4, 0.06, 24.99], [1.09, 2.47, 24.99], [3.78, 2.47, 24.99], [2.55, 1.59, 22.88], [-0.14, 1.59, 22.88], [-1.45, 4.0, 22.88], [1.24, 4.0, 22.88], [0.01, 3.12, 20.77], [2.7, 3.12, 20.77], [4.01, 0.71, 20.77], [1.32, 0.71, 20.77]], "relaxed_positions_A": [[1.6, 2.65, 7.08], [-0.7, 2.63, 7.08], [2.68, 4.75, 7.24], [2.62, 0.52, 7.32], [2.88, 2.8, 9.2], [0.17, 3.5, 9.56], [0.92, 0.82, 9.66], [4.0, 0.71, 9.3], [-0.95, 4.21, 11.54], [2.09, 4.2, 11.55], [2.83, 1.53, 11.61], [0.14, 2.1, 12.02], [0.14, 4.44, 13.69], [0.06, 0.22, 14.11], [3.61, 2.35, 14.18], [1.29, 2.35, 14.09], [4.34, 1.03, 16.31], [1.99, 0.91, 16.0], [0.18, 3.06, 16.13], [2.88, 3.78, 16.57], [0.37, 1.22, 18.43], [3.03, 1.73, 18.37], [1.02, 3.93, 18.62], [-1.34, 3.85, 18.83], [5.51, -0.15, 31.46], [2.82, -0.15, 31.46], [1.51, 2.27, 31.46], [4.2, 2.27, 31.46], [2.97, 1.39, 29.34], [0.27, 1.39, 29.34], [-1.04, 3.8, 29.34], [1.66, 3.8, 29.34], [0.43, 2.92, 27.23], [3.12, 2.92, 27.23], [4.43, 0.5, 27.23], [1.74, 0.5, 27.23], [5.89, -0.39, 25.08], [3.2, -0.4, 25.09], [1.89, 2.02, 25.08], [4.58, 2.02, 25.09], [3.35, 1.11, 22.96], [0.65, 1.13, 22.92], [-0.66, 3.56, 22.92], [2.03, 3.55, 22.94], [0.72, 2.63, 20.8], [3.41, 2.67, 20.85], [4.77, 0.26, 20.77], [2.11, 0.31, 20.73]], "largest_force_eV_per_A": 0.075}, "run_times": ["structure search with the learned potential PET-MAD and D3 (48 atoms): 155 s on 16 vCPUs (AMD EPYC).", "r²SCAN+rVV10 relaxation of a slab in our DFT code, 5 runs (24 to 48 atoms): 37 to 822 s each on 16 vCPUs (AMD EPYC, Intel Xeon).", "r²SCAN+rVV10 single point of a slab in our DFT code, 5 runs (24 to 48 atoms): 29 to 414 s each on 16 vCPUs (AMD EPYC)."]}